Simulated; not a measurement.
{"formula": "Ge2SiO6", "space_group": "C2/c", "property": "point defect", "of": {"defect": "O vacancy", "site": ["O", "8f", 0.2485, 0.0496, 0.7076]}, "method": {"name": "DD-RSH-CAM supercell at one k-point, with the atoms held where r²SCAN left them after a search in PBEsol, and corrected for its size", "program": "VASP 6.6.1, with our DFT code for the band gap and the permittivities, and pydefect 0.10.1 for the correction", "known_error": "Seven anion vacancies' levels were 0.2 eV from measured ones on average."}, "notes": ["Only the nearest neighbours are listed, so longer bonds may be left out.", "In our tests on nine oxides of Zn, Cd or main-group metals, DD-RSH-CAM's gap was always wider than the measured one, by 0.7 eV on average. So this gap may be too wide, and levels may lie nearer one edge or both than is given.", "The remaining notes are on the crystal's structure and ground state.", "The crystal's structure is within 0.1 Å of space group Ibam.", "The gap in r²SCAN is typically 20 to 30% too narrow, by our tests."], "caution": "Some of these results are doubtful; see the notes after them.", "structure": {"cell": {"a": 10.689, "b": 11.198, "c": 5.162, "beta": 118.77}, "sites": [["Ge", "8f", 0.2495, 0.0839, 0.378], ["Si", "4e", 0, 0.2509, 0.25], ["O", "8f", 0.0983, 0.3329, 0.537], ["O", "8f", 0.0989, 0.169, 0.1604], ["O", "8f", 0.2485, 0.0496, 0.7076]], "relaxed_in": "r²SCAN", "starting_structure": "a calculated one from the Alexandria database"}, "values": {"host_band_gap_eV": 9.04, "stable_charges": [2, 0], "further_charges_may_be_stable": true, "transition_levels": [{"charges": "+2/0", "above_valence_band_eV": 3.58, "below_conduction_band_eV": 5.45}]}, "ground_state": {"method": "r²SCAN", "program": "our DFT code", "energy_above_hull_meV_per_atom": 76, "magnetic_order": "none"}, "notes_on_the_results": {"notes": ["Charges from +2 to 0 were calculated, in a supercell of 72 atoms whose images lie 10.6 Å apart. There, at one mean-value k-point, away from Γ, VASP relaxed ten defect structures with PBEsol, and then, with r²SCAN, the best at each charge that the defect held. A relaxation stops, often at its first step in the second functional, once it is predicted to gain under 4 meV more in the first or 8 meV in the second, and that gain is counted. One that runs out of steps may have up to 50 meV left. The size correction (after Kumagai and Oba) uses a static permittivity of 4.0 to 5.1 by axis. Of three sites it is on the one that is lowest at a charge of +2, by 0.38 and 0.43 eV in PBEsol. Its other charges were started only there, and on another site its levels may differ.", "VASP then ran DD-RSH-CAM on three of the defect's structures and on the perfect cell, with the atoms held. Those are the states that were stable in r²SCAN or might become so, and the hybrid hasn't tested any other charge. The valence-band top is the perfect cell's highest level, moved by r²SCAN's step from its k-point to the true top, and the gap of 9.0 eV is DD-RSH-CAM's by our DFT code. DD-RSH-CAM's share of exact exchange falls from 100% at short range to 40% at long range, which is the inverse of the crystal's electronic permittivity, and is half way between at 0.4 Å.", "As the Fermi level rises through the gap, the defect's charge goes from +2 to 0. (+2/0) lies 3.58 eV above the valence-band top and 5.45 eV below the conduction-band bottom. It takes more than one electron at once (negative U), and there the charge +1 lies 1.29 eV higher. No negative state was found to be stable in the gap.", "Counting from the valence-band top, the study from r²SCAN's energies, in HSE06's gap of 5.9 eV, has (+2/0) at 1.61 eV. That puts (+2/0) 4.30 eV below HSE06's conduction-band bottom.", "At a charge of +2, one Ge atom nearby moves 1.3 Å away from the site, and then has 4 O at 1.72 to 2.03 Å, while one other Ge atom moves 0.8 Å away from the site. At a charge of 0, its 2 nearest Ge (at first 1.74 Å away) move about 0.3 Å inwards.", "At a charge of 0, DD-RSH-CAM leaves a force of 1.3 eV/Å, net of any in the perfect cell, on an atom, so that state might gain up to some tenths of an eV by relaxing.", "No run was made at a negative charge, since the search stops where PBEsol shows no level of the defect's own for more electrons, so such a state isn't ruled out."]}, "run_times": {"this_property": ["Our DFT code, r²SCAN DFPT permittivity and Born charges with their ground state (18 atoms, 45 k-points, further k-points of its own for the field's response): 22 s on 16 vCPUs (AMD EPYC).", "Our DFT code, RPA@r²SCAN dielectric matrix at one q-point with its ground state (18 atoms, 2 k-points, 1,130 empty bands, 150 eV screening cutoff): 23 s on 16 vCPUs (AMD EPYC).", "Our DFT code, DD-RSH-CAM single point (18 atoms, 18 k-points): 41 s on 16 vCPUs (AMD EPYC).", "Our DFT code, DD-RSH-CAM's screened stand-in single point with band energies (18 atoms, 18 k-points, bands at 1 k-point): 40 s on 16 vCPUs (Intel Xeon).", "Our DFT code, r²SCAN single point, 2 runs (18 atoms): 11 s (45 k-points) and 33 s (144 k-points) on 4 vCPUs (Intel Xeon).", "Our DFT code, HSE06 single point with band energies (18 atoms, 18 k-points, bands at 1 k-point): 44 s on 16 vCPUs (AMD EPYC).", "Our DFT code, r²SCAN single point with band energies (18 atoms, 81 k-points, bands at 4 k-points): 22 s on 4 vCPUs (Intel Xeon Platinum 8488C).", "Our DFT code, r²SCAN DFPT Γ-point phonons, permittivity and Born charges with their ground state (18 atoms, 45 k-points, further k-points of its own for the field's response): 25 s on 16 vCPUs (AMD EPYC).", "pydefect, finite-size charge corrections, 10 runs: 2 to 7 s each on 4 vCPUs (AMD EPYC), summing to 28 s.", "Its runs, timed or not, include those on the perfect crystal, and the semilocal search for the defect's structures."]}}